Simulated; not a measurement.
{"formula": "CaYPd6", "space_group": "P4/mmm", "property": "relaxed structure and formation energy", "method": {"name": "r²SCAN", "program": "dft", "known_error": "On alloys and other crystals with few anions or none in our tests, it missed measured formation enthalpies by 0.05 eV per atom and volumes by 1.5% on average. Its competing phases and elements may have used any of our builds. Put on one zero, their energies agreed within 0.13 meV per atom in nine of ten, but about one magnetic run in fifty ended in another state."}, "notes": ["A learned potential took the relaxation's first steps, and DFT finished it. No distortion of lower symmetry was looked for, except any that an order of spins or orbitals brings, so the crystal may be unstable against one.", "The hull is built from a list of measured and predicted phases of these elements, in the same method. Most of those were relaxed by a learned potential and then loosely by DFT, which in a few left the potential's cell as it was.", "In our tests the cohesive energies of 22 transition metals missed by 0.4 eV per atom on average, and a compound carries its elements' errors in proportion.", "The states at the Fermi level are averaged over about 0.1 eV.", "A label such as Pd1 counts that element's sites, in the structure's order.", "The formation energy is relative to fcc Ca, hcp Y (ferromagnetic in r²SCAN, unlike the real metal; the moments lower that metal by about 40 meV per Y atom) and fcc Pd (ferromagnetic in r²SCAN, unlike the real metal; the moments lower that metal by about 10 meV per Pd atom).", "Our list of phases has no other structure of this formula, so none was compared."], "values": {"formation_energy_eV_per_atom": -0.7, "energy_above_hull_meV_per_atom": 27, "cohesive_energy_eV_per_atom": 4.55, "band_gap_eV": 0.0, "states_at_fermi_level_per_eV_per_atom": 0.65, "unenhanced_sommerfeld_coefficient_mJ_per_K2_per_mol_of_atoms": 1.54, "density_g_per_cm3": 9.28, "volume_Å3_per_atom": 17.16, "magnetic_order": "none", "dimensions_of_bonding": 3, "is_polar": false, "nearest_neighbours_Å": {"Pd–Pd": 2.88, "Y–Pd": 2.88, "Ca–Pd": 2.9}, "neighbours": {"Ca": "12 Pd (4 at 2.90 and 8 at 2.91 Å) [cuboctahedron]", "Y": "12 Pd (8 at 2.88 and 4 at 2.90 Å) [cuboctahedron]", "Pd1": "4 Ca at 2.90 Å and 8 Pd at 2.91 Å [cuboctahedron]", "Pd2": "8 Pd at 2.88 Å and 4 Y at 2.90 Å [cuboctahedron]", "Pd3": "2 Y at 2.88 Å, 8 Pd (2 at 2.88, 4 at 2.90 and 2 at 2.91 Å) and 2 Ca at 2.91 Å [cuboctahedron]"}, "lowest_mixture_of_other_formulas": [{"formula": "CaPd3", "space_group": "R-3m", "share_of_atoms": 0.5, "formation_energy_eV_per_atom": -0.571, "structure_is_by_analogy": true}, {"formula": "YPd3", "space_group": "Pm-3m", "share_of_atoms": 0.5, "formation_energy_eV_per_atom": -0.883, "structure_is_from": "the Materials Project"}], "energy_above_that_mixture_meV_per_atom": 27}, "structure": {"cell": {"a": 4.102, "c": 8.161}, "sites": [["Ca", "1a", 0, 0, 0], ["Y", "1b", 0, 0, 0.5], ["Pd", "1c", 0.5, 0.5, 0], ["Pd", "1d", 0.5, 0.5, 0.5], ["Pd", "4i", 0, 0.5, 0.2524]], "relaxed_in": "r²SCAN", "before_relaxation": {"source": "a calculated one, made by putting other elements into a structure from the Materials Project or the Crystallography Open Database and relaxing it with the learned potential PET-OMat", "space_group": "P4/mmm", "cell": {"a": 4.136, "c": 8.253}, "sites": [["Ca", "1a", 0, 0, 0], ["Y", "1b", 0, 0, 0.5], ["Pd", "1c", 0.5, 0.5, 0], ["Pd", "1d", 0.5, 0.5, 0.5], ["Pd", "4i", 0, 0.5, 0.2534]]}}, "notes_on_the_results": {"notes": ["No lower state came from starting with parallel spins."]}, "run_times": {"relaxation_and_ground_state": ["The learned potential PET-MAD, first guess at the structure, which DFT may not use (8 atoms): 15 s on 4 vCPUs (AMD EPYC).", "r²SCAN single point, 5 runs (8 atoms): from 9 s (64 k-points, spin-polarised) to 15 s (648 k-points) on 4 vCPUs (AMD EPYC), summing to 58 s.", "r²SCAN relaxation (8 atoms, 294 k-points, 4 steps): 13 s on 4 vCPUs (AMD EPYC).", "r²SCAN single point with band energies (8 atoms, 384 k-points, bands at 160 k-points): 17 s on 4 vCPUs (AMD EPYC).", "Together these used 6.9 vCPU-minutes."]}}